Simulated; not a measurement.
{"formula": "V6O11F", "space_group": "Pm", "property": "magnetic ground state among collinear orders", "method": {"name": "r²SCAN+U (U = 1 eV on V)", "program": "dft", "known_error": "On oxides and halides with a U in our tests, it told rightly whether a magnet has a net moment or is an antiferromagnet in 158 of 184, missed measured ordered moments by 0.3 μB on average, and gave an order to 10 of 11 that really have none. Its competing phases and elements may have used any of our builds. Put on one zero, their energies agreed within 0.13 meV per atom in nine of ten, but about one magnetic run in fifty ended in another state."}, "notes": ["The moments are spins alone, and a site's is that within a sphere whose radius is about 0.4 of its atom's shortest bond.", "A label such as V4 counts that element's sites, in the structure's order.", "In our tests on oxides, the gap in r²SCAN with a U missed measured ones by 0.5 eV on average, and was about as often too wide as too narrow.", "With a U, an order of the d orbitals can distort a crystal far more than it really does."], "caution": "Some of these results are doubtful; see the notes after them.", "structure": {"cell": {"a": 6.453, "b": 2.982, "c": 9.91, "beta": 108.92}, "sites": [["V", "1a", 0, 0, 0], ["V", "1a", 0.2791, 0, 0.6649], ["V", "1a", 0.6109, 0, 0.3324], ["V", "1b", 0.1408, 0.5, 0.3318], ["V", "1b", 0.5047, 0.5, 0.9973], ["V", "1b", 0.7777, 0.5, 0.6677], ["O", "1a", 0.068, 0, 0.1968], ["O", "1a", 0.198, 0, 0.4684], ["O", "1a", 0.4135, 0, 0.8671], ["O", "1a", 0.5502, 0, 0.138], ["O", "1a", 0.7374, 0, 0.5283], ["O", "1a", 0.8689, 0, 0.799], ["O", "1b", 0.1009, 0.5, 0.6697], ["O", "1b", 0.1818, 0.5, 0.9995], ["O", "1b", 0.4368, 0.5, 0.3331], ["O", "1b", 0.5034, 0.5, 0.6631], ["O", "1b", 0.7772, 0.5, 0.9994], ["F", "1b", 0.8287, 0.5, 0.3339]], "relaxed_in": "r²SCAN+U (U = 1 eV on V)", "starting_structure": "a calculated one from the Alexandria database"}, "values": {"magnetic_order": "ferromagnetic", "kind_of_order_is_decided_in_this_method": true, "net_moment_μB_per_formula_unit": 7.0, "magnetisation_T": 0.45, "site_moments_μB": {"V4": 1.33, "V3": 0.93, "V6": 0.83, "V5": 0.83, "V2": 0.93, "V1": 0.92, "O9": -0.04, "O10": -0.08, "O8": -0.05, "O7": -0.06, "O11": -0.08, "O2": -0.1, "O1": -0.1, "O5": -0.06, "O4": -0.06, "O6": -0.06, "O3": -0.05}, "list_of_orders": [{"order": "parallel spins", "energy_meV_per_magnetic_atom": 0}, {"order": "spins opposed in none of the V4–V4 pairs at 2.98 Å, none of the V2–V4 pairs at 3.47 Å, none of the V1–V6 pairs at 3.47 Å, none of the V2–V5 pairs at 3.48 Å, none of the V3–V6 pairs at 3.48 Å and all of the V3–V5 pairs at 3.50 Å", "energy_meV_per_magnetic_atom": 8.3}, {"order": "spins opposed in none of the V4–V4 pairs at 2.98 Å, none of the V2–V4 pairs at 3.47 Å, all of the V1–V6 pairs at 3.47 Å, all of the V2–V5 pairs at 3.48 Å, none of the V3–V6 pairs at 3.48 Å and none of the V3–V5 pairs at 3.50 Å", "energy_meV_per_magnetic_atom": 8.6}, {"order": "spins opposed in all of the V4–V4 pairs at 2.98 Å, half of the V2–V4 pairs at 3.47 Å, half of the V1–V6 pairs at 3.47 Å, half of the V2–V5 pairs at 3.48 Å, half of the V3–V6 pairs at 3.48 Å and half of the V3–V5 pairs at 3.50 Å", "energy_meV_per_magnetic_atom": 46}]}, "ground_state": {"method": "r²SCAN+U", "program": "dft", "energy_above_hull_meV_per_atom": 14}, "notes_on_the_results": {"notes": ["By their coarse meshes of k-points, the list's energies can be several meV off.", "The crystal's relaxation began in space group Amm2 with 18 atoms in the primitive cell, and didn't keep that symmetry.", "This is the lowest state found from 48 collinear starts. The list's distances and energies, per V, are from rougher runs with fewer k-points, on the structure relaxed from parallel spins. With the two compared states relaxed and with the full k-points, the best other state of short period (spins opposed in none of the V4–V4 pairs at 2.98 Å, none of V2–V4 at 3.47 Å, none of V1–V6 at 3.47 Å, all of V2–V5 at 3.48 Å, none of V3–V6 at 3.48 Å and all of V3–V5 at 3.50 Å) lies 13.9 meV per V higher. An order that turns over less often, as with two layers up and two down, or unevenly, as with one spin in four, lies closer to parallel spins, at +8.1 meV per V with the full k-points, but isn't counted as the best other state. At least one more order whose period is longer than the shortest in its direction lies closer too, and isn't counted either. The list leaves out further states, from +11.3 up.", "The electrons with a U may settle in several states, and this is the lowest that a search found in this cell. The orbitals with a U have less symmetry than the starting structure, and the atoms were free to follow."]}}